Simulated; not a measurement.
{"formula": "Y3Ag2Au", "space_group": "P4/mmm", "property": "surface energy and work function", "of": {"face": "(1 0 3)", "termination": "Y3Ag2Au, with Y3Ag2Au at 2.55 Å beneath it as cut"}, "method": {"name": "r²SCAN on a slab", "program": "dft", "known_error": "In our r²SCAN tests, work functions were 0.2 eV too low on average and up to 0.7 (37 faces of 16 crystals), and five elements' mean surface energies within 21% of measurement; compounds' are untested."}, "notes": ["The surface stress is rough: in our test on one face of a metal, it went from 0.8 to 1.9 N/m with the mesh and the thickness.", "The cut breaks 14.5 Y–Ag (3.13 to 3.16 Å), 10.8 Y–Y (3.51 to 3.66 Å), 7.2 Y–Au (3.10 Å), 5.4 Ag–Ag (3.61 Å), 3.6 Ag–Au (3.61 Å) and 1.8 Au–Au (3.61 Å) bonds per nm², for the two new faces together.", "The slab is bare and stoichiometric. A learned potential (PET-OMat) chose its cut and starting positions, from which r²SCAN relaxed it. A reconstruction may have been missed, and no other thickness was tried.", "The values leave out spin–orbit coupling."], "caution": "The crystal's structure or ground state is in some doubt; see the notes after the results.", "structure": {"cell": {"a": 3.611, "c": 10.832}, "sites": [["Y", "1a", 0, 0, 0], ["Y", "2g", 0, 0, 0.3378], ["Ag", "2h", 0.5, 0.5, 0.1666], ["Au", "1d", 0.5, 0.5, 0.5]], "relaxed_in": "r²SCAN", "starting_structure": "a calculated one from the Alexandria database", "slab": {"atoms": 30, "thickness_A": 12.8, "surface_cell": {"a": 3.61, "b": 15.32, "gamma": 90.0}}}, "values": {"surface_energy_J_per_m2": 1.08, "work_function_eV": 3.34, "tensile_surface_stress_averaged_over_directions_N_per_m": 1.0, "outer_atoms_move_out_from_slab_middle_A": {"Y": 0.01, "Ag": {"least": -0.19, "greatest": -0.09}, "Au": -0.36}}, "ground_state": {"method": "r²SCAN", "program": "dft", "energy_above_hull_meV_per_atom": 9, "magnetic_order": "none"}, "notes_on_the_results": {"notes": ["The remaining notes are on the crystal's structure and ground state.", "Another structure of this formula, one from Alexandria in space group P-3m1, lies 5 meV per atom below the crystal."]}, "run_times": {"this_property": ["The learned potential PET-OMat, first guess at the structure, which DFT may not use (6 atoms): 7 s on 4 vCPUs (Intel Xeon).", "The learned potential PET-OMat, screening and relaxations of candidate slabs, 3 runs (at most 112 atoms): from 27 s (1 face) to 2.4 min (14 faces) on 16 vCPUs, summing to 3.5 min.", "r²SCAN relaxation in a fixed cell, 3 runs (cell with vacuum): from 45 s (30 atoms, 30 k-points, 4 steps) to 2.7 min (48 atoms, 20 k-points, 5 steps) on 16 vCPUs, summing to 5.4 min.", "r²SCAN relaxation in a fixed cell, 2 runs (6 atoms, 100 k-points, cell with vacuum, 4 steps): 34 to 35 s each on 4 vCPUs (Intel Xeon).", "r²SCAN single point, 4 runs: from 15 s (12 atoms, 810 k-points) to 3.1 min (48 atoms, 45 k-points, cell with vacuum) on 16 vCPUs, summing to 6.2 min.", "r²SCAN single point, 5 runs (6 atoms): from 40 s (225 k-points, cell with vacuum) to 94 s (1,560 k-points) on 4 vCPUs (Intel Xeon), summing to 4.6 min.", "Together these used 4.4 vCPU-hours.", "These runs were for 5 cuts of its faces together."]}}